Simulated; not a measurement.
{"formula": "BaZn2Al4", "space_group": "Cmmm", "property": "electric field gradients and quadrupole couplings", "method": {"name": "r²SCAN", "program": "dft", "known_error": "In our tests on 74 crystals, 83 quadrupole couplings of various elements lay typically 10% from the measured ones, and within 25% four times in five, though small ones can be far off."}, "notes": ["The gradients are for atoms at rest. Vzz is the tensor's principal value of largest size. A coupling is the size of eQVzz/h, for the isotope's tabulated quadrupole moment Q (Stone, IAEA, INDC(NDS)-0833, 2021). A site's number counts its element's sites in the structure's order."], "caution": "Some of these results are doubtful; see the notes after them.", "structure": {"cell": {"a": 4.365, "b": 15.158, "c": 4.32}, "sites": [["Ba", "2a", 0, 0, 0], ["Zn", "4j", 0, 0.4092, 0.5], ["Al", "4i", 0, 0.3081, 0], ["Al", "4j", 0, 0.1894, 0.5]], "relaxed_in": "r²SCAN", "starting_structure": "a calculated one from the Alexandria database"}, "values": {"sites": {"Ba": {"Vzz_1e21_V_per_m2": 1.23, "asymmetry": 0.37, "isotope": "137Ba", "quadrupole_coupling_size_MHz": 7.05, "highest_NQR_line_MHz": 3.6}, "Zn": {"Vzz_1e21_V_per_m2": null}, "Al1": {"Vzz_1e21_V_per_m2": -1.46, "asymmetry": 0.96, "Vzz_axis": "along b", "isotope": "27Al", "quadrupole_coupling_size_MHz": 5.16, "highest_NQR_line_MHz": 1.37}, "Al2": {"Vzz_1e21_V_per_m2": 1.33, "asymmetry": 0.78, "Vzz_axis": "along c", "isotope": "27Al", "quadrupole_coupling_size_MHz": 4.71, "highest_NQR_line_MHz": 1.29}}}, "ground_state": {"method": "r²SCAN", "program": "dft", "energy_above_hull_meV_per_atom": 55, "magnetic_order": "none"}, "notes_on_the_results": {"notes": ["In 10²¹ V/m², Vzz comes out as −0.36 (asymmetry 0.28) at Zn. That isn't given as a value, since it changes much with the k-points.", "By Löwdin's projections, Al1's p orbital along the axis of Vzz holds 0.87 electrons, and the two across it 0.72 each on average; Al2's p orbital along the axis of Vzz holds 0.63 electrons, and the two across it 0.80 each on average. These counts move charge from anions to cations, so they compare only between sites with like neighbours, and to about 0.03 electron. In our tests an imbalance of under 0.2 electron followed the gradient poorly.", "At Ba, a coarser mesh of k-points may change the gradient by up to a quarter, or by 0.04 × 10²¹ V/m² where it is small.", "Where the asymmetry is near 1, Vzz's sign and axis say little."]}, "run_times": {"this_property": ["r²SCAN single point with electric field gradients, 2 runs (7 atoms): 9 s (1,350 k-points) and 11 s (2,688 k-points) on 16 vCPUs (AMD EPYC).", "r²SCAN single point (7 atoms, 672 k-points): 20 s on 4 vCPUs (AMD EPYC).", "Together these used 6.7 vCPU-minutes."]}}